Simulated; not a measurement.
{"formula": "Au5ZnSb", "space_group": "P4/mmm", "property": "Mössbauer parameters", "of": {"nucleus": "121Sb"}, "method": {"name": "r²SCAN", "program": "dft", "known_error": "In our tests its isomer shifts missed 16 measured ones by 0.5 mm/s on average, and its quadrupole couplings missed 83 measured ones of various elements, three of them Sb's, by 10% in the median."}, "notes": ["The parameters are for atoms at rest. Velocities are for the γ ray of 37.13 keV. The coupling is eQVzz, for the ground level's tabulated quadrupole moment Q of −543 mb (Stone, IAEA, INDC(NDS)-0833, 2021).", "The isomer shift is against InSb, from the density at the nucleus by a straight line that is fitted to the measured shifts of 16 sites. In our tests that line put InSb itself at +0.47 mm/s, and not at zero. How well it ranks similar crystals hasn't been tested.", "Spin–orbit coupling is left out, which can move the gradients at and beside Au and Sb. In our tests it moved some heavy elements' by next to nothing, and Bi's in Bi₂Se₃ by over half."], "caution": "Some of these results are doubtful; see the notes after them.", "structure": {"cell": {"a": 4.035, "c": 8.278}, "sites": [["Au", "1a", 0, 0, 0], ["Au", "4i", 0, 0.5, 0.2472], ["Zn", "1c", 0.5, 0.5, 0], ["Sb", "1b", 0, 0, 0.5]], "relaxed_in": "r²SCAN", "starting_structure": "a calculated one from the Alexandria database"}, "values": {"sites": {"Sb": {"isomer_shift_mm_per_s": -2.55, "quadrupole_coupling_mm_per_s": -3.2, "Vzz_1e21_V_per_m2": 7.29, "asymmetry": 0, "Vzz_axis": "along c"}}}, "ground_state": {"method": "r²SCAN", "program": "dft", "energy_above_hull_meV_per_atom": 79, "magnetic_order": "none"}, "notes_on_the_results": {"notes": ["At Sb, a coarser mesh of k-points changes the quadrupole coupling by 0.18 mm/s.", "By Löwdin's projections, Sb's valence shell holds 1.88 s and 3.49 p electrons, of which the p orbital along the axis of Vzz holds 1.15 electrons, and the two across it 1.17 each on average. These counts move charge from anions to cations, so they compare only between sites with like neighbours, and to about 0.03 electron. In our tests an imbalance of under 0.2 electron followed the gradient poorly. In a few test crystals an s electron was worth about −19 mm/s of shift, and a p electron +1."]}, "run_times": {"this_property": ["r²SCAN single point with electric field gradients (7 atoms, 2,800 k-points): 12 s on 16 vCPUs (AMD EPYC).", "r²SCAN single point with electric field gradients (7 atoms, 1,352 k-points): 25 s on 4 vCPUs (AMD EPYC).", "r²SCAN single point (7 atoms, 648 k-points): 20 s on 4 vCPUs (AMD EPYC).", "Together these used 6.2 vCPU-minutes."]}}